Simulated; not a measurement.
{"formula": "In2AsP", "space_group": "I-42d", "property": "core-level shift in X-ray photoemission", "of": {"line": "In 3d", "reference": "indium, in space group 139"}, "method": {"name": "r²SCAN without spin–orbit coupling, with a core electron taken out of one atom in a supercell of 64 atoms, and the valence electrons relaxed (ΔSCF). Our own script subtracts the reference crystal's result", "program": "VASP 6.6.1, with our DFT code and pydefect 0.10.1 for a charged supercell's images", "known_error": "In our tests on 31 lines of mostly covalent crystals with a gap and no oxygen or halogen, it missed the measured shifts by 0.3 eV on average, usually too high, and by about 0.9 in diamond, AlN and ZnS, while in ionic oxides most shifts were about 1 eV too high."}, "notes": ["The hole leaves the supercell charged. The screening part includes a correction of +0.16 eV for its periodic images, with the electrons' permittivity of 11.0 that our DFT code gives in r²SCAN.", "Counted from the valence band's top, as the known error's measurements of such crystals are too, a shift tells as much of that top as of the atom's charge. Counted from the Fermi level, as most spectra are, the line would lie higher by up to that top's real distance from the conduction band. The top is r²SCAN's, whose error differs between kinds of state, so a small shift between two crystals with unlike tops may be the functional's.", "A positive shift is a higher binding energy than the reference's. The initial-state part is from the level's depth in the ground state, and the screening part is positive where the hole is screened less well than in the reference. Satellites, vibrations and surfaces are left out.", "The level's depth is from the crystal's own cell, and the screening part from two runs of the supercell with the same settings, with the hole and without. There the hole's atom is a species of its own, and the others may have softer PAW files.", "The reference was calculated at its measured structure."], "caution": "The crystal's structure or ground state is in some doubt; see the notes after the results.", "values": {"binding_energy_from_the_valence_band_top_eV": 443.88, "binding_energy_shift_eV": -0.02, "initial_state_part_eV": -0.59, "screening_part_eV": 0.57, "counted_from": "the valence band's top", "reference_counted_from": "the Fermi level"}, "structure": {"cell": {"a": 5.984, "c": 11.958}, "sites": [["In", "8d", 0.2606, 0.25, 0.125], ["As", "4a", 0, 0, 0], ["P", "4b", 0, 0, 0.5]], "relaxed_in": "r²SCAN+rVV10", "starting_structure": "a calculated one from the Alexandria database"}, "ground_state": {"method": "r²SCAN+rVV10", "program": "our DFT code", "energy_above_hull_meV_per_atom": 2, "magnetic_order": "none"}, "notes_on_the_results": {"notes": ["The remaining notes are on the crystal's structure and ground state.", "At its size, the gap in r²SCAN+rVV10 is typically 20 to 40% too narrow, by our tests, and can be under half the real one."]}, "run_times": {"this_property": ["Our DFT code, r²SCAN DFPT permittivity and Born charges with their ground state (8 atoms, 147 k-points, further k-points of its own for the field's response): 56 s on 16 vCPUs (AMD EPYC).", "pydefect, image-charge correction: 2 s on 4 vCPUs (AMD EPYC).", "Its runs, timed or not, include those on its reference."]}}